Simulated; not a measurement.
{"formula": "Hg7P6Br4", "space_group": "P2_1/c", "property": "orbital make-up of the electronic states", "method": {"name": "r²SCAN, with Löwdin's projections of the states", "program": "our DFT code", "known_error": "In our tests on 61 crystals, our DFT code and VASP agreed within 0.05 eV on a centre and 1 point on a share nine times in ten, but another choice of orbitals often changes a share by 10 to 60% of itself, and typically moves a centre by 0.1 eV, or by 0.3 for an early metal's d and 0.7 for a metal's p."}, "notes": ["Our DFT code projects the states on free atoms' orbitals, made orthogonal by Löwdin's method, and our own script averages over energy, so counts and shares are approximate.", "A shell's centre is the mean energy of the middle 80% of its filled states, over all its element's atoms, and its marks are the means around their 10% and 90% points. Its count includes its share of the bonds, so a formally empty shell has one too.", "Energies are from the valence-band top, and states are counted down to −17 eV. A shell may have gaps between its marks, so its centre is a mean and needn't be a level. Weight in a distant band can pull a mark far out, and the centre too.", "The shares of the highest filled and the lowest empty state are means over any states that are degenerate with them. Those within 0.3 eV can differ, since a flatter band nearby can outweigh that state.", "These states are calculated without spin–orbit coupling, which would split Br 4p and Hg 5d.", "The remaining notes are on the crystal's structure and ground state.", "The gap in r²SCAN is typically 20 to 30% too narrow, by our tests."], "caution": "Some of these results are doubtful; see the notes after them.", "structure": {"cell": {"a": 8.384, "b": 8.199, "c": 14.389, "beta": 117.02}, "sites": [["Hg", "2a", 0, 0, 0], ["Hg", "4e", 0.0237, 0.1109, 0.2931], ["Hg", "4e", 0.2969, 0.6422, 0.0088], ["Hg", "4e", 0.4963, 0.5579, 0.3265], ["P", "4e", 0.258, 0.739, 0.7593], ["P", "4e", 0.2669, 0.6442, 0.6198], ["P", "4e", 0.314, 0.5211, 0.8577], ["Br", "4e", 0.1908, 0.1333, 0.6157], ["Br", "4e", 0.2715, 0.0975, 0.9176]], "relaxed_in": "r²SCAN", "starting_structure": "a calculated one from the Materials Cloud three-dimensional crystals database, as copied in the data set Massive Atomic Diversity"}, "values": {"filled_shells": {"Hg 5d": {"electrons_per_atom": 9.9, "centre_eV": -6.49, "lower_mark_eV": -7.4, "upper_mark_eV": -5.7}, "P 3p": {"electrons_per_atom": 3.8, "centre_eV": null, "lower_mark_eV": null, "upper_mark_eV": -0.7}, "Br 4p": {"electrons_per_atom": 5.7, "centre_eV": -1.55, "lower_mark_eV": -3.6, "upper_mark_eV": -0.7}}, "shares_within_0.3_eV_of_the_valence_band_top_percent": {"P 3p": 67, "Br 4p": 18, "Hg 5d": 3, "the rest": 13}, "shares_within_0.3_eV_of_the_conduction_band_bottom_percent": {"P 3p": 26, "Br 4p": 4, "Hg 5d": 3, "the rest": 66}, "shares_of_the_highest_filled_state_percent": {"P 3p": 85, "Br 4p": 4, "Hg 5d": 2, "the rest": 9}, "shares_of_the_lowest_empty_state_percent": {"P 3p": 22, "Hg 5d": 4, "Br 4p": 2, "the rest": 72}}, "ground_state": {"method": "r²SCAN", "program": "our DFT code", "energy_above_hull_meV_per_atom": 0, "magnetic_order": "none"}, "notes_on_the_results": {"notes": ["Part of P 3p lies far down, among the s bands, which pull its lower mark down to −8.3 eV, and can pull its centre too, which comes out at −3.47 eV, so neither is given as a value.", "The rest of the states lies in shells that aren't named, such as most elements' outer s, or in no orbital, as between the atoms. At the conduction-band bottom it is so large that the named shells are a poor description. Most metals' empty p shells aren't projected on, so their neighbours' counts and shares take in part of that weight."]}, "run_times": {"this_property": ["Our DFT code, r²SCAN single point with density of states (34 atoms, 3×3×3 k-mesh, 245-point k-mesh for the density of states): 1.8 min on 16 vCPUs (AMD EPYC)."]}}